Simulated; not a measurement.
{"formula": "ScGeTe3", "space_group": "P2_1/m", "property": "electric field gradients and quadrupole couplings", "method": {"name": "r²SCAN+rVV10", "program": "dft", "known_error": "In our tests on 74 crystals, 83 quadrupole couplings of various elements lay typically 10% from the measured ones, and within 25% four times in five, though small ones can be far off."}, "notes": ["The gradients are for atoms at rest. Vzz is the tensor's principal value of largest size. A coupling is the size of eQVzz/h, for the isotope's tabulated quadrupole moment Q (Stone, IAEA, INDC(NDS)-0833, 2021). A site's number counts its element's sites in the structure's order.", "Spin–orbit coupling is left out, which can move the gradients at and beside Te. In our tests it moved some heavy elements' by next to nothing, and Bi's in Bi₂Se₃ by over half."], "caution": "Some of these results are doubtful; see the notes after them.", "structure": {"cell": {"a": 6.945, "b": 4.152, "c": 10.236, "beta": 98.31}, "sites": [["Sc", "2e", 0.1151, 0.25, 0.1498], ["Ge", "2e", 0.2927, 0.25, 0.5372], ["Te", "2e", 0.5182, 0.25, 0.3152], ["Te", "2e", 0.7396, 0.25, 0.0017], ["Te", "2e", 0.9542, 0.25, 0.6562]], "relaxed_in": "r²SCAN+rVV10", "starting_structure": "a calculated one from the Alexandria database"}, "values": {"sites": {"Sc": {"Vzz_1e21_V_per_m2": 0.4, "asymmetry": 0.64, "Vzz_axis": "towards a neighbouring Te", "isotope": "45Sc", "quadrupole_coupling_size_MHz": 2.14, "highest_NQR_line_MHz": 0.439}, "Ge": {"Vzz_1e21_V_per_m2": -3.4, "asymmetry": 0.49, "isotope": "73Ge", "quadrupole_coupling_size_MHz": 16.1, "highest_NQR_line_MHz": 2.64}, "Te1": {"Vzz_1e21_V_per_m2": -15.5, "asymmetry": 0.72}, "Te2": {"Vzz_1e21_V_per_m2": 7.21, "asymmetry": 0.02}, "Te3": {"Vzz_1e21_V_per_m2": 31.8, "asymmetry": 0.1}}}, "ground_state": {"method": "r²SCAN+rVV10", "program": "dft", "energy_above_hull_meV_per_atom": 100, "magnetic_order": "none"}, "notes_on_the_results": {"notes": ["At Ge, Te1, Te2 and Te3, a coarser mesh of k-points may change the gradient by up to a quarter, or by 0.04 × 10²¹ V/m² where it is small."]}, "run_times": {"this_property": ["r²SCAN+rVV10 single point with electric field gradients, 2 runs (10 atoms): 23 s (640 k-points) and 65 s (1,320 k-points) on 16 vCPUs (AMD EPYC)."]}}